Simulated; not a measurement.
{"formula": "YbSi2O2N2", "space_group": "P1", "property": "effective masses", "method": {"name": "r²SCAN without spin–orbit coupling or phonons, as the bare bands' conductivity masses, averaged over each edge's carriers at 300 K", "program": "The DFT code and BoltzTraP2 26.3.1"}, "notes": ["A carrier's mass is the harmonic mean over directions.", "The distance to the next band is the least at one k-point, among the states within 0.1 eV of the edge.", "Spin–orbit coupling on its heavy atoms can change the masses markedly.", "Values are capped at 50 mₑ. A heavier mass is only rough, and the interpolation's noise can make it far too light.", "r²SCAN puts ytterbium's filled 4f states too high, so the holes here may be theirs where a real crystal's aren't.", "Coordinates of k are in the reciprocal axes of the conventional cell.", "The remaining notes are on the crystal's structure and ground state.", "r²SCAN binds trivalent Yb too weakly, by about 0.6 eV for each Yb atom beyond its usual error, and divalent YbCl₂ by 0.4, in our tests against measurement.", "r²SCAN puts ytterbium's filled 4f states too high, so the real gap may be much wider than r²SCAN's.", "With spin–orbit coupling a gap in r²SCAN is usually too narrow, so it needn't be nearer the real one than the gap without."], "caution": "Some of these results are doubtful; see the notes after them.", "values": {"electron_mass_mₑ": 0.61, "electron_masses_by_direction_mₑ": {"at 17° from [110]": 0.59, "at 12° from [1−10]": 0.61, "at 15° from the normal to the ab plane": 0.63}, "electron_density_of_states_mass_mₑ": 0.62, "effective_density_of_conduction_states_at_300_K_per_cm3": 1.2e+19, "conduction_bottom_at": "Γ", "distance_to_the_next_conduction_band_eV": 1.25, "hole_mass_mₑ": "over 50", "hole_masses_by_direction_mₑ": {"at 2° from [10−1]": "over 50", "at 3° from [101]": "over 50", "normal to the ac plane": "over 50"}, "hole_density_of_states_mass_mₑ": "over 50", "valence_top_at": "zone-boundary point k = (0, 0, 0.5)", "distance_to_the_next_valence_band_eV": 0.01}, "structure": {"cell": {"a": 6.945, "b": 7.065, "c": 7.18, "alpha": 88.8, "beta": 85.22, "gamma": 75.53}, "sites": [["Yb", "1a", 0, 0, 0], ["Yb", "1a", 0.018, 0.0092, 0.5103], ["Yb", "1a", 0.4742, 0.1081, 0.2485], ["Yb", "1a", 0.4966, 0.1159, 0.7583], ["Si", "1a", 0.1354, 0.4442, 0.935], ["Si", "1a", 0.2219, 0.4489, 0.5203], ["Si", "1a", 0.3262, 0.6705, 0.1818], ["Si", "1a", 0.4093, 0.6725, 0.7703], ["Si", "1a", 0.6336, 0.4541, 0.4359], ["Si", "1a", 0.7124, 0.4507, 0.0203], ["Si", "1a", 0.8318, 0.6631, 0.6881], ["Si", "1a", 0.9123, 0.6659, 0.2702], ["O", "1a", 0.2247, 0.2247, 0.0072], ["O", "1a", 0.232, 0.2195, 0.5076], ["O", "1a", 0.2598, 0.8933, 0.2547], ["O", "1a", 0.2657, 0.889, 0.7551], ["O", "1a", 0.678, 0.233, 0.0064], ["O", "1a", 0.6896, 0.2318, 0.5105], ["O", "1a", 0.8026, 0.895, 0.2596], ["O", "1a", 0.8147, 0.8831, 0.7604], ["N", "1a", 0.0022, 0.6193, 0.4914], ["N", "1a", 0.1141, 0.6236, 0.1025], ["N", "1a", 0.2884, 0.4887, 0.7416], ["N", "1a", 0.399, 0.4964, 0.3535], ["N", "1a", 0.4989, 0.6327, 0.9904], ["N", "1a", 0.6154, 0.6294, 0.6089], ["N", "1a", 0.7807, 0.4952, 0.2404], ["N", "1a", 0.9, 0.4847, 0.8579]], "relaxed_in": "r²SCAN", "starting_structure": "a guess, made by putting other elements into another crystal's structure, and relaxing or resizing it with learned potentials"}, "ground_state": {"method": "r²SCAN", "program": "dft", "energy_above_hull_meV_per_atom": 25, "magnetic_order": "none"}, "notes_on_the_results": {"notes": ["The valence band comes within 0.02 eV of its top at Γ too.", "Holes, whose edge lies at the zone-boundary point k = (0, 0, 0.5): 860 mₑ at 2° from [10−1], 1200 at 3° from [101] and 4900 normal to the ac plane, with a harmonic mean of 1400. Their band comes within 0.02 eV of that edge at Γ, where the gap counts as direct. Their density-of-states mass, with all bands and valleys, is 86 mₑ. At the edge's own wavevector, the next band lies 0.02 eV lower. Among the states within 0.1 eV of the edge, that vertical distance falls to about 0.01 eV.", "The gap of these bands, 0.24 eV, is well under HSE06's, 2.29, so their edges may be other states than the real ones, or have other shapes.", "A check of the slopes at some points suggests that the interpolation makes the holes about 9% too heavy.", "The remaining notes are on the crystal's structure and ground state.", "Spin–orbit coupling takes the ground state's density of states at the Fermi level from 0.00 to 1.02 per eV per atom."], "on_the_method": {"known_error": "We have no test on bands as narrow as its holes', whose masses depend strongly on the functional, and whose real carriers often hop as small polarons."}}, "run_times": {"this_property": ["r²SCAN single point with band energies, 6 runs (28 atoms, 72 k-points): from 40 s (bands at 1 k-point) to 2.6 min (bands at 320 k-points) on 16 vCPUs (Intel Xeon), summing to 8.0 min.", "BoltzTraP2, band interpolation and Boltzmann transport (28 atoms, 29 bands, 404 irreducible k-points): 20 s on 4 vCPUs (AMD EPYC).", "Together these used 2.2 vCPU-hours."]}}